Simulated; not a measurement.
{"formula": "La3Rh2Cu2Ge4", "space_group": "Immm", "property": "relaxed structure and formation energy", "method": {"name": "r²SCAN", "program": "dft", "known_error": "On alloys and other crystals with few anions or none in our tests, it missed measured formation enthalpies by 0.05 eV per atom and volumes by 1.5% on average. Its competing phases and elements may have used any of our builds. Put on one zero, their energies agreed within 0.13 meV per atom in nine of ten, but about one magnetic run in fifty ended in another state."}, "notes": ["A learned potential took the relaxation's first steps, and DFT finished it. No distortion of lower symmetry was looked for, except any that an order of spins or orbitals brings, so the crystal may be unstable against one.", "The hull is built from a list of measured and predicted phases of these elements, in the same method. Most of those were relaxed by a learned potential and then loosely by DFT, which in a few left the potential's cell as it was.", "In our tests the cohesive energies of 22 transition metals missed by 0.4 eV per atom on average, and a compound carries its elements' errors in proportion.", "The states at the Fermi level are averaged over about 0.1 eV.", "A label such as La1 counts that element's sites, in the structure's order.", "The formation energy is relative to double hcp La, fcc Rh, fcc Cu and diamond Ge.", "Our list of phases has no other structure of this formula, so none was compared."], "values": {"formation_energy_eV_per_atom": -0.843, "energy_above_hull_meV_per_atom": 2, "cohesive_energy_eV_per_atom": 5.02, "band_gap_eV": 0.0, "states_at_fermi_level_per_eV_per_atom": 0.54, "unenhanced_sommerfeld_coefficient_mJ_per_K2_per_mol_of_atoms": 1.28, "density_g_per_cm3": 7.74, "volume_Å3_per_atom": 20.29, "magnetic_order": "none", "dimensions_of_bonding": 3, "is_polar": false, "nearest_neighbours_Å": {"Cu–Ge": 2.4, "Rh–Ge": 2.5, "La–Cu": 3.21, "La–Ge": 3.22}, "neighbours": {"La1": "4 Cu at 3.21 Å and 8 Ge at 3.26 Å", "La2": "6 Ge at 3.22 Å, 4 Cu at 3.26 Å and 4 Rh (2 at 3.27 and 2 at 3.31 Å) [1 more Ge at 3.84 Å]", "Rh": "4 Ge (2 at 2.50 and 2 at 2.51 Å), 4 Rh at 3.00 Å and 4 La (2 at 3.27 and 2 at 3.31 Å)", "Cu": "3 Ge (2 at 2.40 and 1 at 2.47 Å) and 6 La (2 at 3.21 and 4 at 3.26 Å)", "Ge1": "2 Cu at 2.40 Å, 1 Ge at 2.56 Å and 6 La (2 at 3.22 and 4 at 3.26 Å)", "Ge2": "1 Cu at 2.47 Å, 4 Rh (2 at 2.50 and 2 at 2.51 Å) and 4 La at 3.22 Å [1 more La at 3.84 Å]"}, "lowest_mixture_of_other_formulas": [{"formula": "LaCuGe", "space_group": "P6_3/mmc", "share_of_atoms": 0.545, "formation_energy_eV_per_atom": -0.743, "structure_is_by_analogy": true}, {"formula": "LaRh2Ge2", "space_group": "I4/mmm", "share_of_atoms": 0.455, "formation_energy_eV_per_atom": -0.967, "structure_is_from": "the Materials Project"}], "energy_above_that_mixture_meV_per_atom": 2}, "structure": {"cell": {"a": 4.258, "b": 4.227, "c": 24.803}, "sites": [["La", "2a", 0, 0, 0], ["La", "4j", 0.5, 0, 0.3512], ["Rh", "4i", 0, 0, 0.2493], ["Cu", "4j", 0.5, 0, 0.097], ["Ge", "4i", 0, 0, 0.4485], ["Ge", "4j", 0.5, 0, 0.1965]], "relaxed_in": "r²SCAN", "before_relaxation": {"source": "a calculated one from the Open Quantum Materials Database", "space_group": "Immm", "cell": {"a": 4.244, "b": 4.254, "c": 24.992}, "sites": [["La", "2a", 0, 0, 0], ["La", "4j", 0.5, 0, 0.3514], ["Rh", "4i", 0, 0, 0.2495], ["Cu", "4j", 0.5, 0, 0.0969], ["Ge", "4i", 0, 0, 0.4487], ["Ge", "4j", 0.5, 0, 0.1959]]}}, "notes_on_the_results": {"notes": ["No lower state came from starting with parallel or opposed spins."]}, "run_times": {"relaxation_and_ground_state": ["The learned potential PET-MAD, first guess at the structure, which DFT may not use (11 atoms): 19 s on 4 vCPUs (Intel Xeon).", "r²SCAN single point, 8 runs (11 atoms): from 13 s (200 k-points, light settings) to 38 s (400 k-points) on 4 vCPUs (AMD EPYC), summing to 3.0 min.", "r²SCAN single point, 4 runs (22 atoms, spin-polarised, light settings): from 22 s (100 k-points) to 32 s (72 k-points) on 16 vCPUs (AMD EPYC), summing to 1.8 min.", "r²SCAN relaxation (11 atoms, 200 k-points, 5 steps): 15 s on 16 vCPUs (AMD EPYC).", "r²SCAN single point with band energies (11 atoms, 200 k-points, bands at 174 k-points): 20 s on 16 vCPUs (AMD EPYC).", "Together these used 51 vCPU-minutes."]}}